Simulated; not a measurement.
{"formula": "CsDyZnTe3", "space_group": "Cmcm", "property": "relaxed structure and ground state", "method": {"name": "SCAN", "program": "VASP 6.6.1", "in_general": "The crystal is relaxed with density functional theory in VASP, a plane-wave PAW code, using SCAN, a meta-GGA functional, with spin. DFT starts from a learned potential's guess (PET-MAD or PET-OMat) where that lies near the starting structure, and from the starting structure too where the guess goes far. A few collinear magnetic orders are tried wherever a moment survives, and the relaxation keeps the starting symmetry unless such an order lowers it. All this is at 0 K, for perfectly ordered crystals, without zero-point energy, spin–orbit coupling, a Hubbard U or long-range dispersion forces. VASP gives the energies, forces and stresses, and our own optimiser moves the atoms and the cell, with the stress corrected for the finite cutoff.", "caveats": ["Holding 4f in the core can leave false steps in formation energy against La and Lu, which keep it in the valence. We haven't measured them in SCAN. A frozen 4f shell overstates the lanthanides' contraction. In our r²SCAN tests against measured cells, insulators' volumes were typically 2% too large with Pr or Nd and 1 to 2% too small with Dy to Tm, against 0.5% too large with Y, La or Lu.", "Spin–orbit coupling, which is left out, may narrow this gap. In our tests on 257 tellurides, pooled over methods from PBE and r²SCAN to hybrids and G₀W₀, it took 0.2 eV off the gap in the median, and up to 0.6.", "Our PAW files hold the 4f electrons of Dy in the core, as those of a trivalent ion, so its 4f moments and levels are left out unless a method treats that shell by name."]}, "notes": ["Dy is calculated as trivalent, with its 4f electrons held in the core, so their moment and levels are left out.", "Holding 4f in the core can leave false steps in formation energy against La and Lu, which keep it in the valence. We haven't measured them in SCAN. A frozen 4f shell overstates the lanthanides' contraction. In our r²SCAN tests against measured cells, insulators' volumes were typically 2% too large with Pr or Nd and 1 to 2% too small with Dy to Tm, against 0.5% too large with Y, La or Lu."], "values": {"volume_Å3_per_atom": 36.3, "density_g_per_cm3": 5.67, "formation_energy_eV_per_atom": -1.223, "band_gap_eV": 1.67, "least_direct_gap_eV": 1.67, "magnetic_order_without_4f_moments": "none"}, "structure": {"cell": {"a": 4.391, "b": 17.049, "c": 11.638}, "sites": [["Cs", "4c", 0, 0.2546, 0.25], ["Dy", "4a", 0, 0, 0], ["Zn", "4c", 0, 0.5382, 0.25], ["Te", "4c", 0, 0.9418, 0.25], ["Te", "8f", 0, 0.3802, 0.5584]], "relaxed_in": "SCAN", "starting_structure": "a measured one from the Crystallography Open Database", "before_relaxation": {"space_group": "Cmcm", "cell": {"a": 4.384, "b": 16.709, "c": 11.619}, "sites": [["Cs", "4c", 0, 0.2558, 0.25], ["Dy", "4a", 0, 0, 0], ["Zn", "4c", 0, 0.5395, 0.25], ["Te", "4c", 0, 0.9411, 0.25], ["Te", "8f", 0, 0.3773, 0.5566]]}}, "measured": ["Measured at 153 K: a = 4.384 Å, b = 16.709 Å and c = 11.619 Å (Yao et al., Inorganic Chemistry, 2004; COD 4312033). The relaxed volume is 2.4% larger. In the measured cell, the relaxed fractional coordinates put every atom within 0.06 Å of its measured place."], "notes_on_the_results": {"notes": ["Relaxed CsDyZnTe₃: space group Cmcm, 12 atoms in the primitive cell, 36.30 Å³ per atom, 5.67 g/cm³", "Neighbours: Cs has 8 Te (2 at 3.87, 4 at 3.88 and 2 at 4.18 Å). Dy has 6 Te at 3.07 Å [DyTe₆ octahedron]. Zn has 4 Te (2 at 2.63 and 2 at 2.74 Å) [ZnTe₄ tetrahedron, angles 106 to 116°]. Te1 has 2 Zn at 2.74 Å (106° apart), 2 Dy at 3.07 Å and 2 Cs at 3.87 Å. Te2 has 1 Zn at 2.63 Å, 2 Dy at 3.07 Å and 3 Cs (2 at 3.88 and 1 at 4.18 Å). The shortest Dy–Zn distance is 3.70 Å.", "Formation energy: −1.223 eV per atom, from bcc Cs (space group Im-3m), hcp Dy (space group P6_3/mmc, with weak ferromagnetic 5d moments in SCAN), hcp Zn (space group P6_3/mmc) and trigonal Te (space group P3_121).", "Magnetism: no moments survive from a start with parallel spins. Dy's 4f moment is left out, since its 4f electrons are held in the core.", "Band gap (SCAN): 1.67 eV, direct, at Γ. Spin–orbit coupling, which is left out, may narrow this gap. In our tests on 257 tellurides, pooled over methods from PBE and r²SCAN to hybrids and G₀W₀, it took 0.2 eV off the gap in the median, and up to 0.6."]}, "run_times": {"this_calculation": ["VASP, SCAN single point (12 atoms, 16 k-points, spin-polarised, light settings): 5.0 min on 4 vCPUs (Intel Xeon).", "The learned potential PET-OMat, finite-difference Hessian to precondition DFT's relaxation, 2 runs (12 atoms): 10 to 11 s each on 4 vCPUs (AMD EPYC).", "VASP, SCAN relaxation, 2 runs (12 atoms): 16 min (16 k-points, 4 steps) and 20 min (81 k-points, 3 steps) on 16 vCPUs (AMD EPYC).", "VASP, SCAN single point with band energies (12 atoms, 24 k-points, bands at 52 k-points): 15 min on 16 vCPUs (AMD EPYC).", "Together these used 14 vCPU-hours."]}}